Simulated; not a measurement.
{"formula": "CaPbVCl6", "space_group": "P-31c", "property": "magnetic ground state among collinear orders", "method": {"name": "r²SCAN+U+rVV10 (U = 1 eV on V)", "program": "dft", "known_error": "On oxides and halides with a U in our tests, it told rightly whether a magnet has a net moment or is an antiferromagnet in 158 of 184, missed measured ordered moments by 0.3 μB on average, and gave an order to 10 of 11 that really have none. Its competing phases and elements may have used any of our builds. Put on one zero, their energies agreed within 0.13 meV per atom in nine of ten, but about one magnetic run in fifty ended in another state."}, "notes": ["The moments are spins alone, and a site's is that within a sphere whose radius is about 0.4 of its atom's shortest bond.", "The values with spin–orbit coupling rest on a further run, with no atom moved and the spins started along c. All the others leave it out.", "In our tests on five chlorides and bromides, the gap in r²SCAN with a U was up to 1.5 eV too narrow.", "With spin–orbit coupling a gap in r²SCAN+U+rVV10 is usually too narrow, so it needn't be nearer the real one than the gap without."], "caution": "Some of these results are doubtful; see the notes after them.", "values": {"magnetic_order": "antiferromagnetic", "kind_of_order_is_decided_in_this_method": false, "net_moment_μB_per_formula_unit": 0.0, "site_moments_μB": {"V": [2.49, -2.49]}, "with_spin_orbit": {"sizes_of_spin_moments_μB": {"V": 2.49}}, "without_it_on_the_same_k_points": {"sizes_of_spin_moments_μB": {"V": 2.49}}, "list_of_orders": [{"order": "spins opposed in 2/3 of the V–V pairs at 6.72 Å and 1/3 at 7.24 Å", "energy_meV_per_magnetic_atom": -0.5}, {"order": "the ground state's order (spins opposed in none of the V–V pairs at 6.72 Å and all at 7.24 Å)", "energy_meV_per_magnetic_atom": -0.4}, {"order": "spins opposed in 2/3 of the V–V pairs at 6.72 Å and half at 7.24 Å", "energy_meV_per_magnetic_atom": -0.3}, {"order": "spins opposed in none of the V–V pairs at 6.72 Å and half at 7.24 Å", "energy_meV_per_magnetic_atom": -0.2}, {"order": "parallel spins", "energy_meV_per_magnetic_atom": 0}]}, "structure": {"cell": {"a": 6.719, "c": 12.225}, "sites": [["Ca", "2c", "1/3", "2/3", 0.25], ["Pb", "2b", 0, 0, 0], ["V", "2d", "2/3", "1/3", 0.25], ["Cl", "12i", 0.0243, 0.3701, 0.631]], "relaxed_in": "r²SCAN+U+rVV10 (U = 1 eV on V)", "starting_structure": "a calculated one from the Alexandria database"}, "ground_state": {"method": "r²SCAN+U+rVV10", "program": "dft", "energy_above_hull_meV_per_atom": 39}, "notes_on_the_results": {"notes": ["By their coarse meshes of k-points, the list's energies can be several meV off.", "The lowest orders that were compared lie within 1 meV per magnetic atom of each other, so in this method the crystal would order only below about 10 K, if at all, unless other pairs of spins couple more strongly.", "The magnetic order is undecided, since the lowest states are too close to rank with confidence. One of them has a net moment of 3.0 μB per formula unit, and the values are for another. Spins are parallel out to 6.72 Å, and opposed in all of the V–V pairs at 7.24 Å and in all at 9.88 Å. The spins form alternating (001) layers, 6.1 Å apart. With its spins parallel, the net moment is 3.00 μB per formula unit, which counts the spin outside the spheres too.", "This is the lowest state found from seven collinear starts. The list's distances and energies, per V, are from rougher runs with fewer k-points, on the structure relaxed from parallel spins. With the full k-points, and relaxed only where that promised a gain, this state lies 0.4 meV per V below parallel spins. Relaxing this order promised next to no gain, so its structure is the one to which the parallel start relaxed. The order that is lowest in the list has no final run to set against this one, so the pattern of the opposed spins is in doubt. The gap depends on the order: in r²SCAN+U+rVV10 and on the same k-points, another state, with a net moment of 3.0 μB per formula unit, has a gap that is 0.21 eV narrower. The list leaves out further states, from −0.1 up."]}}